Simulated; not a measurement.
{"film": "amorphous In–Ga–Zn oxide (In:Ga:Zn = 3:1:1)", "defect": "one added H", "method": "Plane-wave PAW DFT in VASP 6.6.1, with the potentials In_d, Ga_d_GW, Zn, O and H, at 450 eV, in a periodic amorphous cell of about 72 metal atoms, made self-consistent at the one k-point (¼, ¼, ¼). Each run begins with a rough one in PBEsol, which in a charged cell gives a BRMIX warning, as it starts from neutral atoms. Every run is a single point at a structure that r²SCAN relaxed in our DFT code, in a cell that a learned potential had quenched. A defect's structure is a minimum from a search about one site. It needn't be the lowest there, nor its charge the stable one. The cell has one defect for about 100 O, and a uniform background cancels any charge. Its O are matched to the perfect film's by the least movement, which also names any vacant site, and a distance from the defect is from the nearest of that site and its H. r²SCAN and LAK are meta-GGAs, and HSE06 is a screened hybrid. A shift is a core electron's binding energy, as XPS sees it, less its element's mean in the perfect cell. An initial-state shift has no hole, and is that of the depth of r²SCAN's 1s level, for the metals too. A shift with the hole comes from the cost in total energy of taking an electron from one atom's O 1s, In 3d, Ga 2p or Zn 2p shell and out of the cell, while the valence electrons relax, without spin, and the atoms and the other core electrons are held. That cost less the 1s level's depth is set against its mean over eight O, or two atoms of that metal, drawn at random from the perfect cell, and the difference is added to the initial-state shift. A defect's cell is aligned with the perfect one on the levels of the half of the atoms that lie furthest from the defect. The atoms described are any hydroxyl's O, the nearest metal to any H on metal and, where electrons are trapped, the nearby metal or pair of metals whose spheres gain most s electrons in r²SCAN. Beside an H, those must also match the metals that hold the electrons in our DFT code. If that leaves no O or no metal, the most changed one is added, which is that within 4 Å whose 1s level the defect moves most, up or down. In, Ga and Zn count as bonded to O within 2.65, 2.35 and 2.5 Å, and to H within 2.45, 2.2 and 2.25, and H to O within 1.3.", "film's_making": "The film is modelled by 8 cubic, periodic and stoichiometric cells of 168 atoms, with no surface and no hydrogen of their own. A learned potential cooled each from a melt, at 10 K/ps from 1,900 to 700 K, at no pressure. r²SCAN relaxed the cells to zero pressure, though a cube keeps a shear stress of about 1 GPa, and aged them: it put a vacancy (neutral, and +2) or a proton at each O, or a hydride beside each metal atom, relaxed, undid that and relaxed again, and kept any form that was over 0.04 eV lower with no O–O or metal–metal bond. A wider search can still find lower ones. A sputtered or ALD film isn't made so, and its structure may differ.", "known_errors": "An initial-state shift can have the wrong sign beside a defect: in our first 450 or so defects, r²SCAN's hole added 0.4 to 1.0 eV at a hydroxyl, and took 0.3 to 1.0 eV from a metal with trapped electrons, 0.2 ± 0.1 from a hydride's metal and 0.1 ± 0.2 from an O beside a vacancy. Beside a charged defect that was alone, with no free carriers, the shifts would be roughly 0.2 eV higher for each positive charge and lower for each negative one, which can be 100% of them, and that isn't added. The few drawn atoms leave the zero of the shifts with a hole unsure by about 0.04 eV, or 8% of a shift of 0.5 eV. In five defects' cells, a cutoff of 600 eV or four k-points moved r²SCAN's shifts by at most 0.01 eV, or 2% of their mean size. Between gases, such shifts were within about 5% of those of PySCF with all electrons, though each metal had only two or three gases. No larger cell was tried, and no second code has repeated a film.", "lab_check": "Against hydroxyls' measured O 1s shifts in eight crystalline hydroxides and oxyhydroxides, r²SCAN's were 14% (0.16 eV) off on average, mostly too small, which passes our bar of 25%. LAK's and HSE06's were 12% off. In amorphous InGaZnO₄, ZnGa₂O₄ and ZnAl₂O₄, seven separations of O 1s from a metal's line, less the same in that metal's own oxide, were 92% (0.23 eV) off in r²SCAN, which misses that bar, though the sources themselves scatter by 0.1 to 0.3 eV. The shifts of metal–metal bonds in GaSe and InSe had the right sign and were 33% too small, but are too few for a test. No shift at a vacancy or a hydride was checked.", "series": "XPS shifts: added H atoms in amorphous In–Ga–Zn oxide (In:Ga:Zn = 3:1:1)", "cell": {"name": "cell 4, site 160", "atoms_with_no_defect": "In42 Ga14 Zn14 O98", "side_Å": 13.01, "film's_density_g/cm³": 6.27}, "charge": "+1", "hydrogen_is": "a hydroxyl", "atoms_within_4_Å_of_the_defect_or_described_below,_by_their_numbers_in_this_cell,_xyz_in_Å": "H 168: 0.00 0.00 0.00; O 82: -0.88 0.26 0.35; O 141: 0.99 -1.37 -0.80; In 19: -0.43 -2.40 0.36; O 99: 0.16 1.48 -2.03; Ga 50: 1.38 2.03 -0.78; O 156: 2.51 0.91 0.13; In 26: -2.00 1.18 -1.44; In 34: -1.07 2.07 1.45; In 30: 0.36 -0.82 -2.63; O 133: 0.98 -1.98 1.88; In 16: 2.60 -1.12 0.67; O 149: -1.73 -0.69 -2.54; O 163: 0.44 3.25 0.27; O 96: -2.30 -2.55 -0.64; O 166: -2.15 2.89 -0.19; O 167: -2.80 0.97 2.18; O 137: -1.77 -2.64 1.99; O 160: -0.39 0.45 3.74; In 7: -2.21 -0.81 3.11; O 135: 1.32 2.56 2.75", "atoms": [{"line": "O 1s of atom 82", "is": "a hydroxyl's O", "neighbours_(and_how_many_O_each_metal_has)": "In at 2.12 Å (5 O), In at 2.31 Å (6 O); H at 0.979 Å", "from_the_defect_Å": 0.98, "in_the_perfect_film": "In at 2.07 Å (5 O), In at 2.18 Å (6 O), In at 2.25 Å (6 O)", "moved_from_there_Å": 0.1, "initial-state_shift_in_r²SCAN_eV": 0.91, "of_which_the_change_from_the_perfect_film_eV": 1.39, "shift_with_the_hole_eV": {"r²SCAN": 1.42, "LAK": 1.59, "HSE06": 1.44}}, {"line": "In 3d of atom 26", "is": "the most changed metal within 4 Å", "neighbours": "O at 2.09, 2.12, 2.19, 2.21, 2.26 and 2.31 Å; nearest metal In at 3.16 Å", "from_the_defect_Å": 2.73, "in_the_perfect_film": "O at 2.11, 2.14, 2.18, 2.18, 2.27 and 2.29 Å; nearest metal In at 3.05 Å", "moved_from_there_Å": 0.13, "initial-state_shift_in_r²SCAN_eV": 0.08, "of_which_the_change_from_the_perfect_film_eV": 0.34, "shift_with_the_hole_eV": {"r²SCAN": 0.1, "LAK": 0.11, "HSE06": 0.08}}], "other_atoms_within_4_Å": {"columns": "the atom (and its neighbours), its distance from the defect in Å, its initial-state shift in r²SCAN, and the change in that from the perfect film, in eV", "rows": ["O 141 (In3) 1.87 0.09 0.38", "In 19 (5 O, was 6 O) 2.46 -0.11 0.26", "O 99 (In3Ga) 2.52 0.47 0.13", "Ga 50 (4 O) 2.57 0.15 0.09", "O 156 (In2Ga) 2.68 -0.01 0.06", "In 34 (5 O) 2.74 0.67 0.31", "In 30 (5 O) 2.78 0.22 0.12", "O 133 (In4) 2.90 -0.41 0.08", "In 16 (6 O) 2.91 0.04 0.17", "O 149 (In4) 3.15 -0.21 0.16", "O 163 (InGa2Zn) 3.29 0.95 0.14", "O 96 (In4) 3.50 -0.45 0.07", "O 166 (In3) 3.61 -0.11 0.28", "O 167 (In2Ga) 3.68 -0.10 0.11", "O 137 (In4) 3.75 0.13 0.10", "O 160 (In3Ga) 3.78 -0.03 -0.02", "In 7 (6 O) 3.90 -0.09 0.07", "O 135 (In2Ga) 3.99 0.34 0.14"]}, "initial-state_shifts_in_r²SCAN_of_the_cell's_97_O_other_than_a_hydroxyl's": {"mean_change_from_the_perfect_film_of_the_12_within_4_Å_eV": 0.14, "greatest_eV": {"here": 0.95, "at_the_same_sites_in_the_perfect_film": 0.81}, "number_over_+0.8_eV": {"here": 2, "at_the_same_sites_in_the_perfect_film": 1}}, "rough_addition_to_the_shifts_beside_the_defect_if_it_were_alone,_with_no_background_or_free_carriers,_as_a_point_charge_in_the_film's_calculated_static_permittivity_eV": 0.18, "mean_seconds_for_one_hole_on_16_vCPUs,_with_the_last_two_starting_from_r²SCAN's_orbitals": {"the start in PBEsol": 304, "r²SCAN": 516, "LAK": 703, "HSE06": 3483}, "run_times": ["r²SCAN ground state, with core levels and field gradients, in VASP, 2 runs (168 to 169 atoms): 494 to 842 s each on 16 vCPUs (AMD EPYC).", "single points with a core hole in r²SCAN, then LAK, then HSE06, in VASP, 2 runs (169 atoms): 4,967 to 5,048 s each on 16 vCPUs (AMD EPYC).", "LAK ground state, with core levels and field gradients, in VASP (169 atoms): 720 s on 16 vCPUs (Intel Xeon).", "HSE06 ground state, with core levels and field gradients, in VASP (169 atoms): 4,118 s on 16 vCPUs (AMD EPYC)."]}